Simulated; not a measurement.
{"formula": "Na2SrHfS4", "space_group": "P2/m", "property": "band gap", "method": {"name": "HSE06, without phonons or spin–orbit coupling, but for the values that name the coupling", "program": "dft", "known_error": "In our tests on 150 semiconductors to which it gave 1 to 4 eV, HSE06 missed the measured gap by 0.3 eV on average, and was up to about 1 eV too narrow in ionic ones."}, "notes": ["The change that spin–orbit coupling makes to the gap is from HSE06 made self-consistent with it."], "values": {"band_gap_eV": 2.24, "gap_type": "direct", "valence_top_at": "Γ", "conduction_bottom_at": "Γ", "least_direct_gap_eV": 2.24, "band_gap_with_spin_orbit_eV": 2.24, "least_direct_gap_with_spin_orbit_eV": 2.24}, "structure": {"cell": {"a": 6.97, "b": 3.917, "c": 7.045, "beta": 108.99}, "sites": [["Na", "1a", 0, 0, 0], ["Na", "1f", 0, 0.5, 0.5], ["Sr", "1e", 0.5, 0.5, 0], ["Hf", "1g", 0.5, 0, 0.5], ["S", "2m", 0.2716, 0, 0.7155], ["S", "2n", 0.2792, 0.5, 0.2864]], "relaxed_in": "r²SCAN", "starting_structure": "a calculated one from the Alexandria database"}, "ground_state": {"method": "r²SCAN", "program": "dft", "energy_above_hull_meV_per_atom": 76, "band_gap_eV": 1.66, "band_gap_with_spin_orbit_eV": 1.66, "magnetic_order": "none"}, "run_times": {"this_property": ["HSE06 single point with band energies (8 atoms, 54 k-points, bands at 5 k-points): 17 s on 16 vCPUs (Intel Xeon).", "HSE06 single point (8 atoms, 30 k-points): 7 s on 16 vCPUs (Intel Xeon).", "HSE06+SOC single point (8 atoms, 30 k-points): 31 s on 16 vCPUs (Intel Xeon).", "Together these used 15 vCPU-minutes."]}}